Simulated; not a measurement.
{"property": "XPS core-level shifts at a defect", "host": "silicon", "formula": "Si", "space_group": "Fd-3m", "defect": "Pt on a site of Si next to an interstitial H", "symbol": "Pt_Si–H_i(+1)", "charge": 1, "series": ["Core-level shifts of the host's atoms around a guest on a site of Si next to an interstitial H in silicon"], "method": "Every value is calculated by DFT, and not measured, in the plane-wave PAW program VASP 6.6.1. The cell has 216 sites, on a lattice from r²SCAN in our DFT code, with one mean-value k-point, a cutoff of 320 eV and the PAW files H, Pt and Si_GW. The start is the lowest state of this charge in an earlier search of many sites, shapes and spins, in r²SCAN and HSE06. Its relaxation is in the meta-GGA r²SCAN, as a closed shell. That state's bonds, charges and core levels are used to choose at most three atoms, within 5.5 Å of the defect. On that structure, r²SCAN, the screened hybrid HSE06 and the GGA PBEsol give each one's binding energy as the difference of two total energies (ΔSCF), without and with a whole core hole. Its electron leaves the cell, the valence electrons relax, and the atoms and the other core electrons are held. The hole has no spin, and there is no spin–orbit coupling. Such an energy holds a constant of the PAW file, so only its shift is given, from a reference in the same supercell. Our own code aligns each cell with the perfect one by its far atoms' core levels, and takes out the potential of a charged defect's images, as Kumagai and Oba's point charges (Phys. Rev. B 89, 195205) in the crystal's calculated static permittivity. The warm-ups start from neutral atoms' density, which in a charged cell draws a harmless warning from VASP's mixer (BRMIX).", "definitions": "A positive shift is to a higher binding energy. It's that between two peaks of one sample, with one Fermi level, in the limit of few defects. A defect that moves the Fermi level also moves all the peaks together, which isn't counted. A charged defect's own potential is counted, with no screening by free carriers or by a nearby defect of the other sign. The initial-state part is from the Kohn–Sham core level in the ground state, and the screening part is the rest, which is negative where the electrons screen the hole better than at the reference. The final state is the one that an SCF with a closed shell reached, and there are no satellites, widths or intensities. Few atoms lie beside a dilute defect, so a shift doesn't show that its peak could be seen. A small v is a vacancy.", "lab_check": "This method missed its lab check, whose mark was a mean miss of 25%. On 36 shifts of a host's atom with one or two known bonds changed, r²SCAN's mean miss was 0.63 eV, or 56% of the measured shifts' mean size (59% in HSE06 and 52% in PBEsol). Of the 34 that were measured at 0.3 eV or more, it gave 33 the right sign and 1 almost no shift, but it gave the smaller shift of Si–H in silicon the wrong sign. All are lines of O, C, Si, Ge or As, so no metal's line was checked, and none was measured at a lone defect in a bulk crystal. They are of the same bond at a surface, at an interface or in a film, where its strain, screening and charge differ. Our shift was too large in 13 of the 14 where our defect was charged (mostly O–H), and too small in 15 of the 22 where it was neutral. On 6 shifts between two forms of a guest, mostly in heavily doped or implanted samples, r²SCAN's mean miss was 2.55 eV (89%), with every sign right. Most of that miss is from two shifts in SiO₂ between forms of opposite charge, which it made about 2.5 times too large.", "known_error": "In our tests in r²SCAN, a cell about twice as large moved 35 shifts at 16 charged defects by a mean 0.02 eV (1.5% of their mean size) and at most 0.08, and 12 shifts at 6 neutral ones by a mean 0.04 eV (6%) and at most 0.15, at a deep defect in silicon. A cutoff of 600 eV with harder PAW files for the light elements moved 20 shifts by a mean 0.01 eV (0.7%). Like atoms' core levels in the perfect cells differ by up to 0.04 eV, and mostly by under 0.01, so a shift of under 0.1 eV means little. Searching 61 defects again, with three times the random moves, found a lower state at 7 of their 183 stable charges (4%).", "notes": ["H has no core level.", "Of the reference Pt_Si(0): In the search for starts, another spin was too close to this closed shell to tell which is lower.", "With one k-point, atoms that should be alike beside a deep defect in silicon can differ in their places and shifts, and the most shifted of them is the one given. ", "In our tests on a few gas molecules, the frozen core of this PAW file for Si made Si 2p shifts about 10% larger than all-electron ΔSCF's in PySCF with bonds to F or Cl, and about 20% with bonds to O."], "lines": [{"line": "Pt 4f", "atom": "Pt1", "which": "the defect's own Pt", "neighbours_in_r²SCAN": "1 H at 1.68 Å and 4 Si at 2.34 to 2.42 Å", "against": "the line of Pt_Si(0) in the same crystal", "no_value": {"r²SCAN": "With the core hole, the far atoms feel about half of the usual charge or less, by a rough test of ours. So unless a filled defect level is only polarised, the valence band may have given the defect much of an electron, leaving a hole spread over the cell, whose energy this cell can't give."}}, {"line": "Si 2p", "atom": "Si3", "which": "the Si whose bonds the defect changes most, or one of several such, which is on or near a site of its own, 1.8 Å from the nearest part of the defect", "neighbours_in_r²SCAN": "1 H at 1.75 Å, 3 Si at 2.32 to 2.37 Å and 1 Pt at 2.42 Å", "against": "the line of Si in the perfect crystal", "note": "With the hole the far atoms feel only part of the charge that they do of a hole in the perfect crystal (72% in r²SCAN and 63% in PBEsol). So some charge may have fallen towards that hole, or another final state may lie close by, and this shift is less sure.", "shift_eV": {"r²SCAN": 0.68, "HSE06": 0.79, "PBEsol": 0.57}, "agreement_between_methods": "The three methods agree on the sign. They span 0.22 eV, or 32% of their mean size.", "parts_in_r²SCAN_eV": {"initial_state": 0.75, "screening": -0.07}, "alignment_and_images_included_in_r²SCAN_eV": 0.2, "reference_sites_in_r²SCAN": [{"neighbours": "4 Si at 2.36 Å"}]}], "structure_in_r²SCAN": {"shape": "One Pt lies on a 4-fold site of Si, with 1 H at 1.68 Å and 4 Si at 2.34 to 2.42 Å. One H lies between the sites, with 1 Pt at 1.68 Å and 1 Si at 1.75 Å. Those two atoms are 1.68 Å apart.", "largest_force_eV_per_Å": 0.02, "triplet_above_the_closed_shell_at_this_structure_and_k_point_eV": 0.6, "nearest_and_most_shifted_atoms": {"columns": "atom, x, y and z (Å from the defect's middle), and initial-state shift (eV; Pt 4f and Si 2p) from its own site in the perfect crystal, or for one of the defect's own atoms from its reference", "rows": ["Pt1 0.244 -0.570 0.570 +0.64", "H2 -0.244 0.570 -0.570 –", "Si3 1.435 0.918 -0.919 +0.75", "Si4 1.325 -2.039 2.039 +0.13", "Si5 -1.251 -1.956 -0.694 +0.71", "Si6 -1.252 0.694 1.957 +0.71", "Si7 0.099 2.263 -2.263 +0.14", "Si8 -2.600 -0.591 -2.088 +0.29", "Si9 -2.600 2.088 0.592 +0.29", "Si10 -1.271 0.777 -3.493 +0.24", "Si11 -1.271 3.493 -0.777 +0.24", "Si12 2.777 2.130 0.620 +0.37", "Si13 2.777 -0.620 -2.130 +0.37", "Si14 2.763 -3.326 0.632 +0.27", "Si15 2.763 -0.632 3.327 +0.27", "Si16 -4.001 0.753 -0.753 +0.20", "Si17 0.099 2.089 3.318 +0.32", "Si18 0.099 -3.318 -2.090 +0.32"]}, "references": {"Pt_Si(0)": "One Pt lies on a 4-fold site of Si, with 4 Si at 2.33 to 2.35 Å."}, "primitive_cell_Å": ["0.0000 2.7221 -2.7221", "-2.7221 -2.7221 0.0000", "0.0000 2.7221 2.7221"], "supercell_matrix": [[-3, -6, -3], [-3, 0, 3], [-3, 0, -3]], "nearest_image_Å": 16.3}, "run_times": ["r²SCAN relaxation in VASP, with core levels and a triplet's single point, 2 runs (216 to 217 atoms): 749 to 1,223 s each on 16 vCPUs (AMD EPYC, Intel Xeon).", "r²SCAN relaxation of the perfect cell in VASP, with core levels and Bader charges (216 atoms): 466 s on 16 vCPUs (AMD EPYC).", "r²SCAN single point in VASP, and its Bader charges in critic2 (216 atoms): 447 s on 16 vCPUs (Intel Xeon).", "r²SCAN single points without a core hole and with each, in VASP, from a semilocal warm-up, 3 runs (216 to 217 atoms): 386 to 864 s each on 16 vCPUs (AMD EPYC, Intel Xeon).", "HSE06 single point without a core hole, in VASP, from a semilocal warm-up, 2 runs (216 to 217 atoms): 1,251 to 1,625 s each on 16 vCPUs (AMD EPYC).", "HSE06 single point with a core hole, in VASP, from a semilocal warm-up, 2 runs (216 to 217 atoms): 870 to 1,154 s each on 16 vCPUs (AMD EPYC).", "PBEsol single points without a core hole and with each, in VASP, from a semilocal warm-up, 2 runs (216 to 217 atoms): 297 to 1,065 s each on 16 vCPUs (AMD EPYC).", "PBEsol single point without a core hole, in VASP, from a semilocal warm-up (216 atoms): 156 s on 16 vCPUs (AMD EPYC)."]}